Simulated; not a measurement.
{"formula": "C10H8Cl2I2N2Pt", "space_group": "C2/c", "property": "relaxed structure and formation energy", "method": {"name": "r²SCAN+rVV10", "program": "dft", "known_error": "On molecular and organic crystals with hydrogen in our tests, none with a Hubbard U, it put 14 formation energies 0.1 eV per atom below their measured enthalpies, and made volumes 5% too small, on average. Its competing phases and elements may have used any of our builds. Put on one zero, their energies agreed within 0.13 meV per atom in nine of ten, but about one magnetic run in fifty ended in another state."}, "notes": ["The values with spin–orbit coupling rest on a further run, with no atom moved. All the others leave it out.", "The hull is built from a list of measured and predicted phases of these elements, in the same method. Most of those were relaxed by a learned potential and then loosely by DFT, which in a few left the potential's cell as it was.", "In our tests the cohesive energies of 22 transition metals missed by 0.4 eV per atom on average, and a compound carries its elements' errors in proportion.", "The formation energy leaves out zero-point energy, which matters with so much hydrogen.", "The cohesive energy is relative to free atoms, and not to free molecules.", "An organic compound can lie far above the hull and still keep, since its bonds change only over high barriers.", "The groups are judged by their atoms' distances, and leave out bonds to metals.", "A label such as H1 counts that element's sites, in the structure's order.", "Our list of phases has no other structure of this formula, so none was compared.", "In a crystal of molecules, the gap in r²SCAN+rVV10 was typically 35 to 45% narrower than by G₀W₀ in our tests.", "With spin–orbit coupling a gap in r²SCAN+rVV10 is usually too narrow, so it needn't be nearer the real one than the gap without."], "structure": {"cell": {"a": 25.175, "b": 4.149, "c": 16.248, "beta": 126.17}, "sites": [["N", "8f", 0.0685, 0.0933, 0.1489], ["H", "8f", 0.0039, 0.3892, 0.152], ["H", "8f", 0.0823, 0.497, 0.3397], ["H", "8f", 0.1392, 0.1859, 0.656], ["H", "8f", 0.1931, 0.2485, 0.4369], ["Pt", "4a", 0, 0, 0], ["C", "8f", 0.0526, 0.2844, 0.1984], ["C", "8f", 0.0964, 0.3431, 0.3017], ["C", "8f", 0.1291, 0.0369, 0.6999], ["C", "8f", 0.1586, 0.2065, 0.3557], ["C", "8f", 0.1753, 0.0188, 0.3034], ["I", "8f", 0.2295, 0.3296, 0.1193], ["Cl", "8f", 0.0748, 0.1185, 0.9662]], "relaxed_in": "r²SCAN+rVV10", "before_relaxation": {"source": "a measured one from the Crystallography Open Database", "space_group": "C2/c", "cell": {"a": 25.414, "b": 4.203, "c": 16.357, "beta": 126.46}, "sites": [["N", "8f", 0.0681, 0.0897, 0.1493], ["H", "8f", 0.0108, 0.3761, 0.1621], ["H", "8f", 0.0848, 0.4612, 0.3365], ["H", "8f", 0.1397, 0.1639, 0.6652], ["H", "8f", 0.1894, 0.2316, 0.4283], ["Pt", "4a", 0, 0, 0], ["C", "8f", 0.0527, 0.2785, 0.1988], ["C", "8f", 0.0971, 0.3327, 0.3026], ["C", "8f", 0.1287, 0.0342, 0.7006], ["C", "8f", 0.1591, 0.2011, 0.357], ["C", "8f", 0.1754, 0.0215, 0.3031], ["I", "8f", 0.2299, 0.3355, 0.1199], ["Cl", "8f", 0.0737, 0.1347, 0.9673]]}}, "values": {"formation_energy_eV_per_atom": -0.059, "energy_above_hull_meV_per_atom": 302, "cohesive_energy_eV_per_atom": 4.74, "band_gap_eV": 2.59, "gap_is_direct": false, "least_direct_gap_eV": 2.68, "density_g_per_cm3": 3.28, "volume_Å3_per_atom": 13.7, "magnetic_order": "none", "formation_energy_with_spin_orbit_eV_per_atom": -0.055, "band_gap_with_spin_orbit_eV": 2.4, "least_direct_gap_with_spin_orbit_eV": 2.4, "covalent_groups_of_non_metals_per_formula_unit": {"C5H4IN": 2}, "dimensions_of_bonding": 0, "is_polar": false, "nearest_neighbours_Å": {"H–C": 1.08, "N–C": 1.35, "C–C": 1.38, "N–Pt": 2.01, "C–I": 2.09, "Pt–Cl": 2.3}, "neighbours": {"N": "2 C at 1.35 Å (120° apart) and 1 Pt at 2.01 Å", "H1, H2, H3 and H4": "1 C at 1.08 Å", "Pt": "2 N at 2.01 Å (180° apart) and 2 Cl at 2.30 Å [PtN₂Cl₂ square]", "C1 and C3": "1 H at 1.08 Å, 1 N at 1.35 Å and 1 C at 1.38 to 1.39 Å (N–C–C 121 to 122°)", "C2 and C4": "1 H at 1.08 Å and 2 C at 1.38 to 1.39 Å (C–C–C 119°)", "C5": "2 C at 1.39 Å (120° apart) and 1 I at 2.09 Å", "I": "1 C at 2.09 Å", "Cl": "1 Pt at 2.30 Å"}, "lowest_mixture_of_other_formulas": [{"formula": "NH4Cl", "space_group": "P-43m", "share_of_atoms": 0.48, "formation_energy_eV_per_atom": -0.706, "structure_is_from": "the Materials Project"}, {"formula": "C", "share_of_atoms": 0.4}, {"formula": "Pt7I15", "space_group": "Im-3m", "share_of_atoms": 0.117, "formation_energy_eV_per_atom": -0.19, "structure_is_from": "our own calculations"}, {"formula": "Pt", "share_of_atoms": 0.003}], "energy_above_that_mixture_meV_per_atom": 302}, "measured": ["Measured at 150 K: a = 25.414 Å, b = 4.203 Å, c = 16.357 Å and β = 126.46° (Journal of the American Chemical Society, 2005; COD 4100144). The relaxed volume is 2.5% smaller. In the measured cell, the relaxed fractional coordinates put every atom but H within 0.08 Å of its measured place, and every H within 0.19 Å. A measured place of H is often rough, above all where it was found with X-rays, which hardly see H and put it too near the atom that it is bonded to."], "notes_on_the_results": {"notes": ["DFT reaches this structure both by itself and after a learned potential has taken the relaxation's first steps. No distortion of lower symmetry was looked for, except any that an order of spins or orbitals brings, so the crystal may be unstable against one.", "The strongest bonds, judged by their lengths, form separate PtC₁₀N₂H₈I₂Cl₂ groups, and the shortest contact between those is H–H at 2.30 Å. Between atoms other than H it is I–Cl at 3.27 Å.", "The formation energy is relative to N₂ molecules, H₂ molecules, fcc Pt, graphite, solid I₂ and Cl₂ molecules.", "No moments survive from a start with parallel spins.", "The band gap is indirect, from the zone-boundary point k = (1, 0, 0) to a point near k = (1, 0.4, 0). The least direct gap lies at the zone-boundary point k = (1, 0, 0). Here k is in the reciprocal axes of the conventional cell."]}, "run_times": {"relaxation_and_ground_state": ["The learned potential PET-MAD, first guess at the structure, which DFT may not use (50 atoms): 26 s on 4 vCPUs (Intel Xeon).", "r²SCAN+rVV10 single point, 3 runs (50 atoms): from 9 s (12 k-points) to 14 s (24 k-points, spin-polarised) on 16 vCPUs, summing to 34 s.", "r²SCAN+rVV10 relaxation, 5 runs (50 atoms): from 14 s (81 k-points, 2 steps) to 33 s (12 k-points, 7 steps) on 16 vCPUs, summing to 2.1 min.", "r²SCAN+rVV10 single point with band energies, 2 runs (50 atoms, 24 k-points): 15 s (bands at 45 k-points) and 32 s (bands at 22 k-points) on 16 vCPUs.", "r²SCAN+rVV10+SOC single point with band energies, 2 runs (50 atoms, 12 k-points): 19 s (with a search for the band edges over many further k-points) and 37 s (bands at 11 k-points) on 16 vCPUs.", "Together these used 71 vCPU-minutes."]}}